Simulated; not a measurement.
{"formula": "BaAgMgF7", "space_group": "P2_1/c", "property": "electric field gradients and quadrupole couplings", "method": {"name": "r²SCAN", "program": "dft", "known_error": "In our tests on 74 crystals, none a known magnet or with a U, 83 quadrupole couplings lay typically 10% from the measured ones, but small ones can be far off, and in four salts with nearly degenerate d orbitals Fe's Mössbauer splittings were mostly 1.6 to 3 times too large."}, "notes": ["The gradients are for atoms at rest. Vzz is the tensor's principal value of largest size. A coupling is the size of eQVzz/h, for the isotope's tabulated quadrupole moment Q (Stone, IAEA, INDC(NDS)-0833, 2021). A site's number counts its element's sites in the structure's order.", "The gradients are those of the magnetic state, whose order, uneven filling of the orbitals or slight distortion can give a site a gradient or an asymmetry that the structure's symmetry forbids. Where it makes a site's atoms differ, the largest is given. An NQR line leaves out the hyperfine field of that order, which would split it.", "The remaining notes are on the crystal's structure and ground state.", "r²SCAN can choose the wrong magnetic order, or give one to a crystal that really has none."], "caution": "Some of these results are doubtful; see the notes after them.", "structure": {"cell": {"a": 5.609, "b": 10, "c": 9.74, "beta": 92.91}, "sites": [["Ag", "4e", 0.1937, 0.1107, 0.3167], ["Ba", "4e", 0.2677, 0.6779, 0.4973], ["Mg", "4e", 0.3084, 0.1074, 0.6921], ["F", "4e", 0.0214, 0.2119, 0.7529], ["F", "4e", 0.103, 0.0403, 0.1246], ["F", "4e", 0.1351, 0.5493, 0.1205], ["F", "4e", 0.2558, 0.2002, 0.5103], ["F", "4e", 0.3752, 0.561, 0.8778], ["F", "4e", 0.3979, 0.0374, 0.8687], ["F", "4e", 0.4872, 0.2198, 0.2524]], "relaxed_in": "r²SCAN", "starting_structure": "a calculated one from the Materials Project"}, "values": {"sites": {"Ag": {"Vzz_1e21_V_per_m2": -2.25, "asymmetry": 0.21}, "Ba": {"Vzz_1e21_V_per_m2": -4.91, "asymmetry": 0.99, "isotope": "137Ba", "quadrupole_coupling_size_MHz": 28.0, "highest_NQR_line_MHz": 16.1}, "Mg": {"Vzz_1e21_V_per_m2": -1.21, "asymmetry": 0.15, "Vzz_axis": "towards a neighbouring F", "isotope": "25Mg", "quadrupole_coupling_size_MHz": 5.8, "highest_NQR_line_MHz": 1.73}, "F1": {"Vzz_1e21_V_per_m2": 11.1, "asymmetry": 0.34}, "F2": {"Vzz_1e21_V_per_m2": 16.3, "asymmetry": 0.19}, "F3": {"Vzz_1e21_V_per_m2": 13.1, "asymmetry": 0.42}, "F4": {"Vzz_1e21_V_per_m2": 10.9, "asymmetry": 0.02}, "F5": {"Vzz_1e21_V_per_m2": 13.7, "asymmetry": 0.31}, "F6": {"Vzz_1e21_V_per_m2": -2.49, "asymmetry": 0.9}, "F7": {"Vzz_1e21_V_per_m2": 11.3, "asymmetry": 0.19}}}, "ground_state": {"method": "r²SCAN", "program": "dft", "energy_above_hull_meV_per_atom": 31, "magnetic_order": "antiferromagnetic"}, "notes_on_the_results": {"notes": ["Among the atoms of Mg, Vzz lies along 2 different directions.", "Where the asymmetry is near 1, Vzz's sign and axis say little.", "The remaining notes are on the crystal's structure and ground state.", "Without a U, the gap in r²SCAN of a compound with moments on an open d shell can be several times too narrow."]}, "run_times": {"this_property": ["r²SCAN single point with electric field gradients (40 atoms, 84 k-points, spin-polarised): 1.8 min on 16 vCPUs (AMD EPYC)."]}}